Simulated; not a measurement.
{"formula": "PbMn3(PO4)3", "space_group": "Imma", "property": "a calculation that gave no result", "of": {"calculation": "the dielectric response"}, "method": {"name": "the dielectric response, for the crystal as relaxed in r²SCAN+U (U = 1.7 eV on Mn)", "program": "dft"}, "notes": ["Perturbation theory here doesn't take r²SCAN+U with spin. So this calculation moves atoms for the vibrations and the Born charges, and takes the electronic permittivity from HSE06, or failing that from PBEsol. It also repeats the whole in PBEsol, for comparison.", "The remaining notes are on the crystal's structure and ground state.", "In our tests on oxides of divalent Mn or Ni, the gap in r²SCAN with a U was mostly too narrow, by up to 1.8 eV.", "r²SCAN+U can choose the wrong magnetic order, or give one to a crystal that really has none."], "caution": "The crystal's structure or ground state is in some doubt; see the notes after the results.", "structure": {"cell": {"a": 10.328, "b": 13.917, "c": 6.661}, "sites": [["Pb", "4e", 0, 0.25, 0.3864], ["Mn", "4a", 0, 0, 0], ["Mn", "8g", 0.25, 0.6325, 0.25], ["P", "4e", 0, 0.25, 0.908], ["P", "8g", 0.25, 0.073, 0.25], ["O", "8h", 0, 0.1602, 0.0403], ["O", "8i", 0.1181, 0.25, 0.7645], ["O", "16j", 0.1385, -0.0007, 0.1986], ["O", "16j", 0.2076, 0.1333, 0.4287]], "relaxed_in": "r²SCAN+U (U = 1.7 eV on Mn)", "starting_structure": "a measured one from the Crystallography Open Database"}, "ground_state": {"method": "r²SCAN+U", "program": "dft", "energy_above_hull_meV_per_atom": 0, "magnetic_order": "antiferromagnetic"}, "notes_on_the_results": {"notes": ["It was stopped before it finished.", "The remaining notes are on the crystal's structure and ground state.", "The ground state's band edges weren't searched for again with spin–orbit coupling, so its gap with that may be too wide."]}, "run_times": {"this_calculation": ["r²SCAN+U finite-difference Γ-point phonons with their ground state, unfinished (76 atoms, 54 k-points, spin-polarised): 11 h on 16 vCPUs (Intel Xeon)."]}}